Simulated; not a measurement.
{"formula": "LiFe5O8", "space_group": "P4_332", "property": "magnetic ground state among collinear orders", "method": {"name": "r²SCAN+U (U = 2.5 eV on Fe)", "program": "dft", "known_error": "On oxides and halides with a U in our tests, it told rightly whether a magnet has a net moment or is an antiferromagnet in 158 of 184, missed measured ordered moments by 0.3 μB on average, and gave an order to 10 of 11 that really have none. Its competing phases and elements may have used any of our builds. Put on one zero, their energies agreed within 0.13 meV per atom in nine of ten, but about one magnetic run in fifty ended in another state."}, "notes": ["The moments are spins alone, and a site's is that within a sphere whose radius is about 0.4 of its atom's shortest bond.", "A label such as Fe1 counts that element's sites, in the structure's order.", "In our tests on oxides, the gap in r²SCAN with a U missed measured ones by 0.5 eV on average, and was about as often too wide as too narrow."], "caution": "Some of these results are doubtful; see the notes after them.", "values": {"magnetic_order": "ferrimagnetic", "kind_of_order_is_decided_in_this_method": true, "net_moment_μB_per_formula_unit": 5.0, "magnetisation_T": 0.4, "site_moments_μB": {"Fe1": -3.73, "Fe2": 3.92, "O1": 0.11, "O2": 0.06}, "list_of_orders": [{"order": "the ground state's order (spins opposed in none of the Fe2–Fe2 pairs at 3.03 Å and all of the Fe1–Fe2 pairs at 3.42 Å)", "energy_meV_per_magnetic_atom": -253}, {"order": "spins opposed in none of the Fe2–Fe2 pairs at 3.03 Å and 7/8 of the Fe1–Fe2 pairs at 3.42 Å", "energy_meV_per_magnetic_atom": -224}, {"order": "spins opposed in none of the Fe2–Fe2 pairs at 3.03 Å and 3/4 of the Fe1–Fe2 pairs at 3.42 Å", "energy_meV_per_magnetic_atom": -195}, {"order": "parallel spins", "energy_meV_per_magnetic_atom": 0}]}, "measured": ["Measured: saturation magnetisation 0.39 T (saturation).", "Measured: saturation moment per atom 0.34 μB (absolute saturation, 0 K)."], "structure": {"cell": {"a": 8.344}, "sites": [["Li", "4a", 0.125, 0.125, 0.125], ["Fe", "8c", 0.4979, 0.4979, 0.4979], ["Fe", "12d", 0.125, 0.6325, 0.6175], ["O", "8c", 0.3655, 0.3655, 0.3655], ["O", "24e", 0.1166, 0.1176, 0.8723]], "relaxed_in": "r²SCAN+U (U = 2.5 eV on Fe)", "starting_structure": "a measured one from the Crystallography Open Database"}, "ground_state": {"method": "r²SCAN+U", "program": "dft", "energy_above_hull_meV_per_atom": 0}, "notes_on_the_results": {"notes": ["By their coarse meshes of k-points, the list's energies can be several meV off.", "Spins are parallel out to 3.00 Å, and opposed in all of the Fe1–Fe2 pairs at 3.40 Å and in all at 3.46 Å.", "This is the lowest state found from 79 collinear starts. The list's distances and energies, per Fe, are from rougher runs with fewer k-points, on the structure relaxed from parallel spins. With the two compared states relaxed and with the full k-points, this state lies 265 meV per Fe below parallel spins. The list leaves out further states, from −185 up."]}}